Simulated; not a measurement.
{"material": "amorphous Si₀.₇Ti₀.₃O₁.₂₂N₀.₅₂ on GaN", "family": "amorphous insulators on GaN and silicon carbide", "design": {"channel": "GaN", "host": "Si", "guest": "Ti", "share": 0.3, "nitrogen": 0.3}, "what": "band alignment of amorphous Si₀.₇Ti₀.₃O₁.₂₂N₀.₅₂ on GaN(0001)", "method": "The line-up is the mean of 10 stacks in r²SCAN, and the insulator's edges are the median of 6 vibrating cells in dielectric-dependent PBE0. All were quenched with the learned potential PET-MAD. The channel's edges are HSE06's, with spin–orbit coupling. The code is our DFT code, but for the channel's lattice and spin–orbit shift and the permittivity, which are VASP's. The interfaces are abrupt, with no interlayer. A stack has a gap if r²SCAN gives it over 0.3 eV at its one k-point. The others are averaged in, and the barriers are unsound if they are the majority. The optical permittivity is from r²SCAN in VASP.", "check_against_measurements": {"summary": "Barriers for holes were compared with 18 photoemission values from three groups, mostly of simple oxides on GaN. A change of insulator within one group's values was 0.63 eV off, against 1.03 eV for predicting no change, but among the metal oxides alone it was hardly better than predicting no change. Barriers for electrons failed the same check (1.6 eV off, no better than no change), and oxynitrides, the interface's own dipole and the other properties are unchecked.", "properties": {"barrier for holes": {"bar": "missed, with an error in a change of 0.63 eV, where 0.5 was allowed and predicting no change gives 1.03", "least_change_taken_as_resolved": "0.65 eV"}}, "failed": {"barrier for electrons": "an error in a change of 1.63 eV, against a bar of 0.50 and 1.60 for predicting no change"}}, "known_limit": "Against 12 measured cases on GaN and SiC, ten of this method's conduction edges were within about 0.8 eV, as often high as low. MgO's was about 3 eV too low, and that of an oxide of Al and Ti 1.5 eV too high. So a change in the barrier for electrons between insulators was no better than predicting none.", "caveats": ["By our own rule, a cell is partly crystallised if its cations' strongest Bragg peak is over half a perfect crystal's. Glassy ones have 0.15 to 0.4 of it, and some lie between.", "The hybrid's gaps of these glasses can miss those of real films by about 2 eV either way. Silica's is 9.9 eV against a measured 8.9 (Afanas'ev and Stesmans, 2000), and MgO's barriers on GaN are 2.3 eV for holes and 0.1 for electrons, against a measured 1.2 and 2.8 (Supardan and colleagues, 2019)."], "against_photoemission": "This very pair wasn't compared. In the check's SiO₂ on GaN, the barrier for holes is within 0.1 eV of the median of 2 series of measurements (whose values span 1.2 eV). Nitrogen moves the valence edge, and this design may miss by another amount.", "percent_of_stacks_with_a_gap": 80.0, "channel_gap_ev": 3.154, "values": {"electron_barrier_ev": 1.827, "hole_barrier_ev": 0.052, "insulator_gap_ev": 5.033, "density_g_cm3": 2.628, "optical_permittivity": 3.185}, "standard_errors_of_sampling": {"electron_barrier_ev": 0.194, "hole_barrier_ev": 0.183, "insulator_gap_ev": 0.121, "density_g_cm3": 0.022, "optical_permittivity": 0.063}, "partly_crystallised_but_counted_with_the_rest": {"stacks": "0 of 10", "cells_of_the_glass": "0 of 6"}, "definitions": "The barrier for holes is the channel's valence edge less the insulator's, and that for electrons is the insulator's conduction edge less the channel's. By our own rule, the glass's valence edge passes over one filled level for every 20 anions, which in oxides usually puts it 0.2 to 0.7 eV under the highest, and with nitrogen can put it further. Its conduction edge passes over up to as many empty levels that are spread over fewer than ten atoms.", "run_times": ["r²SCAN and HSE06 on the channel's crystal in our DFT code (4 atoms): 11 s on 16 vCPUs (Intel Xeon).", "melt, quench and vibrations of the glass with PET-MAD, 6 runs (118 atoms): 959 to 1,704 s each on 4 vCPUs (Intel Xeon).", "r²SCAN relaxation of the glass in our DFT code, 6 runs (118 atoms): 251 to 644 s each on 16 vCPUs (Intel Xeon).", "levels of the glass in our DFT code, once with HSE06 and twice with dielectric-dependent PBE0, 6 runs (118 atoms): 392 to 620 s each on 16 vCPUs (Intel Xeon).", "melt and quench of the insulator on the channel with PET-MAD, 10 runs (302 atoms): 765 to 1,683 s each on 16 vCPUs (AMD EPYC, Intel Xeon).", "r²SCAN relaxation of the stack in our DFT code, 10 runs (392 atoms): 387 to 962 s each on 16 vCPUs (Intel Xeon)."]}